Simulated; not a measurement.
{"formula": "YInSe2", "space_group": "R-3m", "property": "lattice thermal conductivity", "of": {"temperature_K": 600}, "method": {"name": "the phonons' Boltzmann equation with three-phonon, four-phonon and isotope scattering, and wave-like tunnelling between branches, on forces from r²SCAN+rVV10", "program": "The DFT code, phono3py 4.13 and FourPhonon 1.3, with our own scripts for the force constants", "known_error": "In our tests near 300 K, some in PBEsol, crystals that were too anharmonic for this method or had imaginary modes came out at 0.3 to 4 times the measured value."}, "notes": ["The crystal is taken as perfectly ordered, and any mixing of its elements on one kind of site, as in a solid solution, would usually lower the conductivity, and greatly if their masses differ widely.", "Wavevectors q are in the reciprocal axes of the conventional cell."], "caution": "Some of these results are doubtful; see the notes after them.", "structure": {"cell": {"a": 4.107, "c": 23.024}, "sites": [["Y", "3a", 0, 0, 0], ["In", "3b", 0, 0, 0.5], ["Se", "6c", 0, 0, 0.2633]], "relaxed_in": "r²SCAN+rVV10", "starting_structure": "a calculated one, made by putting other elements into a structure from the Materials Project or the Crystallography Open Database and relaxing it with the learned potential PET-OMat"}, "values": {"conductivity_W_per_m_K": null}, "ground_state": {"method": "r²SCAN+rVV10", "program": "dft", "energy_above_hull_meV_per_atom": 33, "magnetic_order": "none"}, "notes_on_the_results": {"notes": ["The conductivity isn't settled, since at 600 K the calculated widths of its phonons are on average 19.4% of their frequencies, counting none as over 100%, and we trust this perturbation theory only up to 8%. Without four-phonon scattering, whose calculated rates are unsure once they are so high, the mean width would be 7.6%. The fitted force constants give no imaginary phonon.", "The solution itself came to 0.51 W/(m K), as a mean over directions. That and the figures below may be far off, and count as no values. In our tests, crystals that were too anharmonic mostly came out at 0.4 to 0.9 times their measured conductivities, but CuI at 4 times. The force constants were fitted to the forces in 108 randomly displaced supercells, with Born charges found by perturbation theory with r²SCAN.", "By direction, the solution came to 0.59 W/(m K) in the plane of a and b, and 0.36 along c.", "The heat capacity is 1.47 MJ/(m³ K). In displacements as large as classical thermal motion's, the cubic forces are 29% of the harmonic ones. The strongest bonds set that figure, which says little of a loosely held atom. Over all the modes, most of which carry little heat, the phonons' widths are on average 19.4% of their frequencies, and would be 7.6% without four-phonon scattering. Four-phonon collisions make 43% of the scattering of those that carry the heat.", "Half of the heat is carried by phonons below 71 cm⁻¹, and nine tenths below 181, in a spectrum that reaches 229. Half is carried by free paths of over 1.2 nm, in modes that hold 4.8% of the heat capacity. Half is carried by phonons that are faster than 1.8 km/s, and half by those that live longer than 0.69 ps. These medians follow whichever modes still carry the heat, so more scattering can raise them.", "By frequency, in steps of 20 cm⁻¹ from zero, the shares of the heat are 20, 15, 11, 8, 13, 5, 5, 2, 10 and 7%, with 3% above 200. By branch, counted from the lowest at each wavevector, the first 6 carry 13, 14, 19, 6, 11 and 11%, and the other 6 together 27%.", "These are the 8 modes with the largest shares of the heat on this mesh of 3,969 wavevectors, each with its number of equivalent wavevectors, its frequency, speed and lifetime, and their joint share: branch 3 at q = (1/21, 0, 0), ×6, 17 cm⁻¹, 3.9 km/s, 10 ps, 4.3%; branch 2 at q = (1/21, 0, 0), ×6, 10 cm⁻¹, 2.4 km/s, 23 ps, 3.7%; branch 1 at q = (0, 1/21, 1/3), ×6, 14 cm⁻¹, 2.2 km/s, 15 ps, 1.9%; branch 2 at q = (1/21, 0, 1/3), ×6, 14 cm⁻¹, 2.2 km/s, 14 ps, 1.7%; branch 1 at q = (1/21, 0, 0), ×6, 10 cm⁻¹, 2.3 km/s, 8.9 ps, 1.3%; branch 2 at q = (1/21, 1/21, 1/3), ×12, 20 cm⁻¹, 2.4 km/s, 5.3 ps, 1.3%; branch 3 at q = (0, 0, 1/3), ×2, 18 cm⁻¹, 3.8 km/s, 7.3 ps, 1.2%; branch 3 at q = (0, 1/21, 1/3), ×6, 24 cm⁻¹, 3.5 km/s, 3.6 ps, 1.1%. The modes nearest Γ also stand for the longer waves that the mesh misses, so their shares, and those of the lowest frequencies, depend on the mesh. The four-phonon rates are sampled at random, so the lifetime and share of a mode that is scattered mostly that way can be far off.", "It would be 67% higher without four-phonon scattering, the same with one isotope of each element, and the same by relaxation times. Tunnelling between modes gives 32% of it, or 0.17 W/(m K), which is left out of the shares of the heat above. Our own correction for the longest sound waves, which phono3py's mesh samples poorly, gives 5% of the conductivity. In grains of 100 nm, whose walls scatter every phonon, it is 0.49 W/(m K), or 96% as much. That includes 0.17 W/(m K) of tunnelling, which was calculated again with the walls' scattering added to the modes' widths. Of the heat in those grains, tunnelling aside, half is carried below 78 cm⁻¹ and nine tenths below 183, and the lowest three branches carry 41%. With tunnelling, the conductivity within such a grain is 0.57 W/(m K) along a, 0.57 along b and 0.34 along c. Tunnelling isn't calculated again for the mean values without four-phonon scattering and with one isotope of each element, but is held at 0.17 W/(m K).", "By the fitted force constants, the lowest optical mode at Γ is 47 cm⁻¹, moving the atoms mostly perpendicular to c, with 68% of its kinetic energy on In, 19% on Se and 13% on Y; and the lowest mode of the waves that double the cell, at q = (0, 1/2, 1), is 30 cm⁻¹, moving the atoms mostly along c, with 98% of its kinetic energy on In. Under 40 cm⁻¹ the fit can be off by tens of cm⁻¹, and can hide a weak instability. A mode can be low because its atoms are heavy, so these shares needn't show which atom is held most loosely.", "At 600 K its phonons are strongly damped. Heat then also shifts their frequencies, which is left out, and can change the value by a third or more.", "A separate calculation of its harmonic spectrum, by frozen waves, found no imaginary mode at its own wavevectors.", "The remaining notes are on the crystal's structure and ground state.", "At its size, the gap in r²SCAN+rVV10 is typically 20 to 40% too narrow, by our tests, and can be under half the real one."]}, "run_times": {"this_property": ["Drawing of randomly displaced supercells: 1 s on 4 vCPUs (AMD EPYC).", "r²SCAN+rVV10 single point, 52 runs: from 8 s (24 atoms, 12 k-points) to 26 s (32 atoms, 24 k-points) on 16 vCPUs (AMD EPYC), summing to 9.8 min.", "r²SCAN+rVV10 single point, 60 runs: from 10 s (16 atoms, 12 k-points) to 34 s (28 atoms, 2×2×2 k-mesh) on 4 vCPUs (AMD EPYC), summing to 20 min.", "r²SCAN DFPT permittivity and Born charges with their ground state (4 atoms, 196 k-points, further k-points of its own for the field's response): 52 s on 4 vCPUs (AMD EPYC).", "phono3py and FourPhonon, phonon Boltzmann transport with three-phonon scattering and randomly sampled four-phonon processes, after a fit of force constants to given forces (4 atoms, 3,969 three-phonon q-points): 4.9 min on 16 vCPUs (AMD EPYC).", "Together these used 5.3 vCPU-hours."]}}